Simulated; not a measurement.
{"formula": "CsZn3F9", "space_group": "P6/mmm", "property": "relaxed structure and formation energy", "method": {"name": "r²SCAN", "program": "dft", "known_error": "On oxides and halides in our tests, it missed measured formation enthalpies by 0.07 eV per atom and volumes by 1% on average. Its competing phases and elements may have used any of our builds. Put on one zero, their energies agreed within 0.13 meV per atom in nine of ten, but about one magnetic run in fifty ended in another state."}, "notes": ["A learned potential took the relaxation's first steps, and DFT finished it. No distortion of lower symmetry was looked for, except any that an order of spins or orbitals brings, so the crystal may be unstable against one.", "The hull is built from a list of measured and predicted phases of these elements, in the same method. Most of those were relaxed by a learned potential and then loosely by DFT, which in a few left the potential's cell as it was.", "The states at the Fermi level are averaged over about 0.1 eV.", "A label such as F1 counts that element's sites, in the structure's order.", "The formation energy is relative to bcc Cs, hcp Zn and F₂ molecules.", "Our list of phases has no other structure of this formula, so none was compared."], "caution": "Some of these results are doubtful; see the notes after them.", "structure": {"cell": {"a": 7.399, "c": 3.862}, "sites": [["Cs", "1a", 0, 0, 0], ["Zn", "3g", 0.5, 0, 0.5], ["F", "3f", 0.5, 0, 0], ["F", "6m", 0.2042, 0.4084, 0.5]], "relaxed_in": "r²SCAN", "before_relaxation": {"source": "a calculated one from the Alexandria database", "space_group": "P6/mmm", "cell": {"a": 7.54, "c": 3.937}, "sites": [["Cs", "1a", 0, 0, 0], ["Zn", "3g", 0.5, 0, 0.5], ["F", "3f", 0.5, 0, 0], ["F", "6m", 0.2033, 0.4066, 0.5]]}}, "values": {"formation_energy_eV_per_atom": -2.3, "energy_above_hull_meV_per_atom": 21, "cohesive_energy_eV_per_atom": 3.3, "band_gap_eV": 0.0, "states_at_fermi_level_per_eV_per_atom": 0.36, "unenhanced_sommerfeld_coefficient_mJ_per_K2_per_mol_of_atoms": 0.86, "density_g_per_cm3": 4.53, "volume_Å3_per_atom": 14.09, "magnetic_order": "none", "dimensions_of_bonding": 3, "is_polar": false, "nearest_neighbours_Å": {"Zn–F": 1.93, "Cs–F": 3.25}, "neighbours": {"Cs": "18 F (12 at 3.25 and 6 at 3.70 Å)", "Zn": "6 F (2 at 1.93 and 4 at 1.94 Å) [ZnF₆ octahedron, angles 85 to 95°]", "F1": "2 Zn at 1.93 Å (180° apart) and 2 Cs at 3.70 Å", "F2": "2 Zn at 1.94 Å (145° apart) and 2 Cs at 3.25 Å"}, "shortest_distances_of_other_pairs_Å": {"Zn–Zn": 3.7, "Cs–Cs": 3.86}, "lowest_mixture_of_other_formulas": [{"formula": "CsZn2F6", "space_group": "Fd-3m", "share_of_atoms": 0.692, "formation_energy_eV_per_atom": -2.483, "structure_is_by_analogy": true}, {"formula": "ZnF2", "space_group": "P4_2/mnm", "share_of_atoms": 0.231, "formation_energy_eV_per_atom": -2.591, "structure_is_from": "the Materials Project"}, {"formula": "F2", "space_group": "C2/c", "share_of_atoms": 0.077, "formation_energy_eV_per_atom": -0.048, "structure_is_from": "the Materials Project"}], "energy_above_that_mixture_meV_per_atom": 21}, "notes_on_the_results": {"notes": ["Through its 6 F, Zn shares corners with 6 Zn (Zn–F–Zn 145 to 180°). That count leaves out Cs.", "The relaxed crystal is itself among the listed phases, one from Alexandria.", "Weak moments appear on a coarse mesh of k-points, but not on the finest.", "By the formula's charges, its anions' p bands have holes, which r²SCAN tends to spread too far. A real crystal would probably trap those, on single anions or between two, and so have a gap."]}, "run_times": {"relaxation_and_ground_state": ["The learned potential PET-MAD, first guess at the structure, which DFT may not use (13 atoms): 13 s on 4 vCPUs (Intel Xeon).", "r²SCAN single point, 15 runs: from 7 s (13 atoms, 128 k-points, light settings) to 65 s (26 atoms, 64 k-points, spin-polarised, light settings) on 4 vCPUs, summing to 6.8 min.", "r²SCAN single point, 2 runs (spin-polarised): 16 s (26 atoms, 64 k-points, light settings) and 19 s (13 atoms, 637 k-points) on 16 vCPUs.", "r²SCAN relaxation (13 atoms, 250 k-points, spin-polarised, 5 steps): 42 s on 4 vCPUs (Intel Xeon Platinum 8375C).", "r²SCAN single point with band energies (13 atoms, 270 k-points, bands at 128 k-points): 19 s on 4 vCPUs (Intel Xeon Platinum 8488C).", "Together these used 41 vCPU-minutes."]}}